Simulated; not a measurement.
{"formula": "KNaTeO3·3H2O", "space_group": "P31c", "property": "surface energy and band edges", "of": {"face": "(1 0 -1 1)", "terminations": ["O (out of OH), with TeO at 0.48 Å beneath it as cut", "H (out of OH), with OH at 0.36 Å and NaO2H at 0.58 Å beneath it as cut"]}, "method": {"name": "r²SCAN on a slab", "program": "dft"}, "notes": ["The cut shares one plane's atoms unevenly between the two sides, and a face that ends in a whole plane can have very different values.", "The slab's two sides differ, so its energy and stress are their means, and any pair of numbers is in the order of the terminations.", "The slab is bare and stoichiometric. A learned potential (PET-OMat) chose its cut.", "The values leave out spin–orbit coupling.", "The remaining notes are on the crystal's structure and ground state.", "The gap in r²SCAN is typically 20 to 30% too narrow, by our tests."], "caution": "Some of these results are doubtful; see the notes after them.", "values": {"mean_surface_energy_J_per_m2": null, "ionisation_energy_eV": null, "electron_affinity_eV": null}, "structure": {"cell": {"a": 6.518, "c": 8.863}, "sites": [["K", "2b", "1/3", "2/3", 0], ["Na", "2b", "1/3", "2/3", 0.4283], ["H", "6c", 0.0232, 0.4319, 0.707], ["H", "6c", 0.0565, 0.6829, 0.6971], ["Te", "2a", 0, 0, 0.4694], ["O", "6c", 0.0049, 0.5491, 0.2648], ["O", "6c", 0.0937, 0.2888, 0.5657]], "relaxed_in": "r²SCAN", "starting_structure": "a measured one from the Crystallography Open Database", "slab": {"atoms": 150, "thickness_A": 23.8, "surface_cell": {"a": 6.52, "b": 11.0, "gamma": 72.8}}}, "ground_state": {"method": "r²SCAN", "program": "dft", "energy_above_hull_meV_per_atom": 0, "magnetic_order": "none"}, "notes_on_the_results": {"notes": ["As cut, the slab has an electric field inside, from a polar cut or from charge that passes between its sides, and it wasn't relaxed. Another termination of this face needn't have one. Such a field tilts a slab's levels, and makes its energy depend on its thickness. So its figures are unreliable, and none is given as a value.", "The cut breaks 7.3 K–O (2.84 to 3.00 Å) and 4.4 Na–O (2.48 Å) bonds per nm², besides 5.8 H–O (1.73 to 1.75 Å) contacts, for the two new faces together."], "on_the_method": {"known_error": "None applies, since it gives no value."}}, "run_times": {"this_property": ["The learned potential PET-OMat, first guess at the structure, which DFT may not use (30 atoms): 12 s on 4 vCPUs (Intel Xeon).", "The learned potential PET-OMat, screening and relaxations of candidate slabs, 6 runs: from 3.4 min (at most 128 atoms, 1 face) to 21 min (at most 128 atoms, 11 faces) on 16 vCPUs, summing to 42 min.", "r²SCAN relaxation in a fixed cell, 6 runs (cell with vacuum): from 19 s (60 atoms, 6 k-points, 8 steps) to 3.6 min (180 atoms, 4 k-points, 15 steps) on 16 vCPUs, summing to 6.4 min.", "r²SCAN single point, 11 runs (cell with vacuum): from 13 s (60 atoms, 12 k-points) to 1.9 min (180 atoms, 6 k-points) on 16 vCPUs, summing to 8.3 min.", "r²SCAN single point, 7 runs: from 17 s (30 atoms, 48 k-points) to 49 s (30 atoms, 60 k-points) on 4 vCPUs (Intel Xeon), summing to 4.2 min.", "r²SCAN single point with band energies, 3 runs (cell with vacuum): from 73 s (90 atoms, 12 k-points, bands at 20 k-points) to 96 s (180 atoms, 6 k-points, bands at 14 k-points) on 16 vCPUs, summing to 4.2 min.", "r²SCAN single point with band energies, 2 runs (30 atoms, bands at 1 k-point): 14 s (3×3×3 k-mesh) and 14 s (24 k-points) on 4 vCPUs (Intel Xeon).", "HSE06 single point with band energies (30 atoms, 3×3×3 k-mesh, bands at 2 k-points): 48 s on 16 vCPUs (Intel Xeon).", "HSE06 single point, 3 runs (4 k-points, cell with vacuum): from 24 s (60 atoms) to 4.0 min (120 atoms) on 16 vCPUs, summing to 5.5 min.", "Together these used 18 vCPU-hours.", "These runs were for 6 cuts of its faces together."]}}